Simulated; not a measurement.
{"formula": "Sm2(CN2)3", "space_group": "C2/m", "property": "electronic permittivity and Born charges", "method": {"name": "HSE06 perturbation theory, with the ions held, on the structure from r²SCAN", "program": "our DFT code", "known_error": "In our tests of HSE06 on 19 crystals without moments, the electronic permittivity was typically 2% from the measured one, and at worst 35% too low, but no tested crystal had 4f in the core."}, "notes": ["The indices and the reflectance, at normal incidence, hold well below the gap and above the vibrations, and the polarisability is by Clausius and Mossotti's relation. A single permittivity is a mean over directions, and the single index and the reflectance follow from the mean electronic permittivity. The principal indices are listed lowest first, and the birefringence is their spread.", "Tensors have x along a and y in the plane of a and b, and a Born tensor is that of the atom at its site's listed position, with a row for each direction of the field. An element's sites are numbered in the structure's order.", "The structure's stability wasn't tested in HSE06.", "The remaining notes are on the crystal's structure and ground state.", "Sm is calculated as trivalent, with its 4f electrons held in the core, so their moment and levels are left out. Its PAW file is pslibrary's, regenerated with an added f projector that was set by agreement with VASP.", "Sm's empty 4f level may really lie below the conduction band, and narrow the gap.", "The gap in r²SCAN is usually too narrow, unless a real 4f level lies inside it."], "caution": "The crystal's structure or ground state is in some doubt; see the notes after the results.", "values": {"electronic_permittivity": 4.06, "refractive_index": 2.02, "principal_refractive_indices": [1.756, 1.81, 2.413], "birefringence": 0.657, "reflectance_below_the_gap": 0.113, "electronic_polarisability_Å3_per_formula_unit": 18.0, "electronic_permittivity_tensor": [[3.29, 0, 0.16], [0, 3.08, 0], [0.16, 0, 5.81]], "born_charges_e": [{"site": "Sm", "mean": 4.24, "tensor": [[3.84, 0, 0.2], [0, 3.67, 0], [0.09, 0, 5.22]]}, {"site": "C1", "mean": 1.93, "tensor": [[-0.03, 0, -0.11], [0, 0.31, 0], [0.12, 0, 5.51]]}, {"site": "C2", "mean": 1.81, "tensor": [[0.29, 0, 0.44], [0, -0.02, 0], [0.44, 0, 5.16]]}, {"site": "N1", "mean": -2.41, "tensor": [[-1.78, 0, -0.12], [0, -0.76, 0], [-0.26, 0, -4.71]]}, {"site": "N2", "mean": -2.45, "tensor": [[-1.56, 0, -0.19], [0, -1.54, 0], [-0.17, 0, -4.25]]}, {"site": "N3", "mean": -2.15, "tensor": [[-0.77, 0, -0.26], [0, -1.51, 0], [-0.16, 0, -4.18]]}]}, "structure": {"cell": {"a": 14.609, "b": 3.891, "c": 5.284, "beta": 96.07}, "sites": [["Sm", "4i", 0.1345, 0, 0.5722], ["C", "2a", 0, 0, 0], ["C", "4i", 0.3281, 0, 0.9048], ["N", "4i", 0.0114, 0, 0.2327], ["N", "4i", 0.3104, 0, 0.67], ["N", "4i", 0.3426, 0, 0.1345]], "relaxed_in": "r²SCAN", "starting_structure": "a calculated one from the Materials Project"}, "ground_state": {"method": "r²SCAN", "program": "our DFT code", "energy_above_hull_meV_per_atom": 0, "magnetic_order_without_4f_moments": "none"}, "notes_on_the_results": {"notes": ["The remaining notes are on the crystal's structure and ground state.", "Learned potentials relaxed some other structures of this formula and put them higher, and DFT didn't calculate them, so one may still be lower."]}, "run_times": {"this_property": ["Our DFT code, HSE06 single point (11 atoms, 36 k-points): 40 s on 16 vCPUs (AMD EPYC).", "Our DFT code, HSE06 DFPT permittivity and Born charges with their ground state (11 atoms, 36 k-points, 48-point k-mesh for the field's response in a reduced basis, 288-point k-mesh for the sum of the electric susceptibility, 18-point k-mesh for the exact exchange in that response): 22 min on 32 vCPUs (AMD EPYC).", "Together these used 12 vCPU-hours."]}}